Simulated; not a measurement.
{"material": "amorphous C₇₀H₃₀ at 2.146 g/cm³", "nominal_atomic_percent": {"C": 70.0, "H": 30.0}, "how_its_cells_were_made": "Learned potentials (NEPs) cooled 6 melts of about 127 atoms (starting temperature 4000 K) at 35 to 140 K/ps, at the stated density. Of several coolings of each, the amorphous one of lowest energy was annealed by the learned potential PET-MAD. The amorphous ones were 5 from NEP89. VASP, in r²SCAN+rVV10 without spin, then relaxed each glass's atoms at 0 K. Springs hindered gas molecules from forming while it was hot. The density is an input. So fast a quench leaves far more dangling bonds than a real film has, and the composition may really crystallise or unmix.", "remarks": ["Some of these results are doubtful; see the notes after them."], "cell": "Number 2 of 5. One cell's values scatter about the glass's.", "atoms_in_the_cell": {"C": 89, "H": 38}, "structure": {"method": "A learned potential's quench, last relaxed in r²SCAN+rVV10 by our DFT code.", "cubic_cell_side_angstrom": 9.498, "positions_angstrom": {"C": [[7.5, 0.07, 6.41], [5.23, 4.31, 9.26], [0.04, 5.96, 0.08], [3.68, 8.81, 0.61], [4.66, 8.7, 7.07], [2.11, 3.67, 6.81], [6.33, 2.03, 8.98], [2.89, 1.77, 2.0], [5.08, 6.96, 1.99], [1.8, 7.31, 6.75], [5.59, 2.12, 2.79], [8.92, 8.78, 3.74], [6.5, 1.15, 6.71], [9.43, 2.93, 4.54], [4.62, 0.52, 0.56], [0.12, 2.48, 7.29], [0.32, 6.01, 3.8], [2.69, 2.63, 3.02], [5.13, 0.71, 7.35], [1.13, 2.52, 5.09], [7.23, 2.15, 7.8], [4.4, 2.93, 6.54], [4.84, 6.76, 4.48], [2.15, 2.08, 4.23], [4.09, 4.62, 0.62], [7.34, 6.22, 0.93], [2.73, 5.15, 0.28], [3.43, 3.94, 6.51], [4.17, 8.01, 4.57], [1.47, 2.35, 6.61], [3.94, 1.82, 0.96], [0.33, 9.0, 9.17], [7.58, 3.63, 7.5], [8.95, 3.67, 7.17], [8.44, 6.78, 0.05], [2.93, 0.3, 5.71], [1.43, 4.88, 6.75], [8.5, 7.86, 4.82], [6.91, 4.88, 7.53], [6.23, 7.16, 1.1], [4.77, 5.64, 5.44], [2.39, 9.09, 1.03], [4.42, 8.28, 2.03], [3.88, 8.75, 5.77], [5.53, 0.77, 8.86], [6.84, 5.94, 3.37], [8.56, 8.16, 9.3], [9.28, 1.0, 9.34], [2.52, 0.75, 4.47], [2.62, 1.21, 6.89], [1.81, 5.17, 1.47], [7.31, 8.3, 5.63], [2.36, 5.95, 6.58], [1.25, 8.29, 0.74], [9.17, 5.81, 2.54], [7.79, 5.97, 2.35], [5.6, 7.51, 7.28], [8.12, 0.76, 0.76], [1.59, 5.49, 3.85], [5.71, 5.2, 8.25], [0.65, 2.19, 0.22], [9.07, 6.65, 4.96], [3.35, 3.99, 2.93], [3.58, 5.36, 6.27], [5.16, 6.48, 8.16], [4.23, 3.93, 1.77], [8.73, 1.45, 7.87], [0.06, 4.87, 6.67], [6.28, 0.82, 2.5], [6.68, 2.96, 3.4], [6.78, 7.25, 6.59], [2.13, 0.54, 2.09], [5.57, 6.5, 3.31], [8.72, 5.86, 6.13], [9.16, 2.66, 3.2], [7.48, 6.02, 6.78], [0.46, 5.52, 1.35], [4.07, 1.69, 6.97], [2.26, 4.97, 2.75], [5.8, 3.09, 0.24], [3.74, 8.55, 3.31], [7.66, 8.96, 0.47], [7.57, 1.39, 1.86], [2.78, 9.49, 3.33], [6.48, 8.46, 1.01], [5.04, 2.75, 1.51], [8.69, 0.33, 6.92], [7.9, 2.49, 2.69], [5.51, 9.36, 1.63]], "H": [[0.07, 9.26, 6.65], [1.49, 2.32, 9.04], [6.74, 2.84, 4.49], [1.57, 7.4, 0.24], [0.48, 2.27, 2.63], [0.79, 6.01, 8.81], [0.47, 8.6, 3.52], [0.87, 8.91, 8.25], [6.56, 0.34, 3.44], [6.29, 1.65, 5.77], [6.22, 9.42, 8.81], [3.94, 8.57, 7.9], [2.35, 0.63, 7.78], [7.16, 5.57, 4.33], [2.12, 5.46, 4.77], [1.06, 2.17, 1.2], [0.65, 8.06, 1.61], [8.35, 8.61, 2.82], [6.49, 4.01, 3.22], [6.51, 8.47, 4.9], [3.55, 2.26, 0.03], [5.68, 5.5, 6.01], [1.07, 0.67, 2.3], [3.9, 4.13, 3.86], [8.8, 0.32, 4.03], [1.63, 7.83, 5.81], [4.76, 1.98, 3.49], [0.82, 7.2, 7.22], [2.4, 7.92, 7.41], [4.33, 6.74, 8.79], [7.05, 5.25, 0.53], [4.85, 4.76, 4.8], [4.36, 6.22, 1.65], [2.35, 4.49, 8.98], [0.03, 3.09, 0.17], [5.43, 3.21, 6.37], [2.74, 6.14, 9.32], [8.59, 3.19, 5.15]]}}, "density": {"method": "It's an input.", "g_per_cm3": 2.15}, "pressure": {"method": "The static pressure at that density, in r²SCAN+rVV10 by our DFT code.", "known_error": "It was within 1.5 GPa of VASP's in 19 films. It depends on the quench, and isn't a prediction of a deposited film's stress.", "gpa": 8.7}, "thermal_conductivity": {"method": "Calculated by the harmonic theory of Allen and Feldman, in r²SCAN+rVV10 without spin, by our plane-wave PAW DFT code. That relaxed the cell's atoms again at its volume, to 0.003 eV/Å, and found its force constants by perturbation theory, at 500 eV and the k-point (¼, ¼, ¼). They were interpolated to 4×4×4 wavevectors. The long-ranged forces of the Born charges are left out in this cell, where the filled and empty levels at that k-point, which may be a defect's, lie within 0.5 eV, and the levels there are smeared by 0.05 eV. A mode's diffusivity sums its couplings to the others by the heat flux, and we gave that sum's delta function a Gaussian's standard deviation of 2.7 meV, which is four spacings of the lower half of the modes. The modes have Bose–Einstein statistics, and the structure is frozen at every temperature. Anharmonicity, the long free paths of sound waves, any electrons' heat and a film's interfaces are left out.", "known_error": "It failed its check, and can read far too low. For 17 films of silicon nitride, silicon and carbon at room temperature, it gave a median 0.7 of the measured value, and 0.4 to 1.0 for eight in ten. It told them apart no better than one constant does. Hydrogenated silicon came out at a third of the measured value, and a bulk diamond-like carbon at under a tenth. Three carbon films read 0.8 to 1.5 at room temperature, and 0.4 to 0.9 at 100 K.", "cautions": ["Some of these results are doubtful; see the notes after them."], "at_300_k_w_per_m_k": 1.19, "along_x_y_and_z_at_300_k_w_per_m_k": [1.49, 1.2, 0.885], "by_temperature_w_per_m_k": {"100 K": 0.358, "150 K": 0.606, "200 K": 0.834, "250 K": 1.03, "300 K": 1.19, "400 K": 1.44, "500 K": 1.61, "600 K": 1.72}, "notes_on_the_results": {"cautions": ["In this cell, halving or doubling the Gaussian changes the value at 100 K by 14%."]}}, "notes_on_the_results": {"remarks": ["1 of the 6 melts ended with crystallites or stacked layers, and is left out."]}, "run_times": ["r²SCAN+rVV10 relaxation, perturbation theory and Allen–Feldman sums in our DFT code (127 atoms): 414 s on 16 vCPUs (AMD EPYC)."]}